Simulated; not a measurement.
{"formula": "PtO2N2", "space_group": "R-3m", "property": "point defect", "of": {"defect": "O vacancy"}, "method": {"name": "DD-RSH-CAM supercell at one k-point, with the atoms held where r²SCAN+rVV10 left them after a search in PBEsol, and corrected for its size", "program": "VASP 6.6.1, with our DFT code for the band gap and the permittivities, and pydefect 0.10.1 for the correction", "known_error": "Seven anion vacancies' levels were 0.2 eV from measured ones on average."}, "notes": ["Charges from +2 to −2 were calculated, in a supercell of 65 atoms whose images lie 10.2 Å apart. There, at one mean-value k-point, away from Γ, VASP relaxed twelve defect structures with PBEsol, and then, with r²SCAN+rVV10, the best at each charge that the defect held. A relaxation stops, often at its first step in the second functional, once it is predicted to gain under 4 meV more in the first or 8 meV in the second, and that gain is counted. One that runs out of steps may have up to 50 meV left. The size correction (after Kumagai and Oba) uses a static permittivity of 2.6 to 7.6 by axis.", "Each charge's spin was chosen at a k-point that splits degenerate levels, and in PBEsol unless another came close there, so a higher one may be the true one.", "The remaining notes are on the crystal's structure and ground state.", "In our tests on compounds of Rh, Ir, Pd, Pt or Au with oxygen or a halogen, the gap in r²SCAN+rVV10 was typically 30 to 50% narrower than HSE06's, which may itself be too wide."], "caution": "Some of these results are doubtful; see the notes after them.", "structure": {"cell": {"a": 3.134, "c": 23.612}, "sites": [["Pt", "3a", 0, 0, 0], ["O", "6c", 0, 0, 0.2942], ["N", "6c", 0, 0, 0.4768]], "relaxed_in": "r²SCAN+rVV10", "starting_structure": "a calculated one from the Alexandria database"}, "values": {"host_band_gap_eV": 4.76, "stable_charges": [0, -1, -2], "transition_levels": [{"charges": "0/-1", "above_valence_band_eV": 2.57, "below_conduction_band_eV": 2.19}, {"charges": "-1/-2", "above_valence_band_eV": 4.01, "below_conduction_band_eV": 0.74}]}, "ground_state": {"method": "r²SCAN+rVV10", "program": "our DFT code", "energy_above_hull_meV_per_atom": 73, "magnetic_order": "none"}, "notes_on_the_results": {"notes": ["VASP then ran DD-RSH-CAM on three of the defect's structures and on the perfect cell, with the atoms held. Those are the states that were stable in r²SCAN or might become so, and the hybrid hasn't tested any other charge. The valence-band top is the perfect cell's highest level, moved by r²SCAN's step from its k-point to the true top, and the gap of 4.8 eV is DD-RSH-CAM's by our DFT code. These values leave out spin–orbit coupling, which widens the ground state's gap by 0.02 eV. DD-RSH-CAM's share of exact exchange falls from 100% at short range to 21% at long range, which is the inverse of the crystal's electronic permittivity, and is half way between at 0.4 Å. Where a band edge is made of d levels whose shell isn't full, DD-RSH-CAM's gap can be far too wide: by 1 to 3 eV in the monoxides from MnO to NiO (Liu et al., 2020, J. Phys.: Condens. Matter 32, 015502). In our tests it is 0.7 eV too wide in TiO₂, whose shell is empty, and in LiCoO₂, whose cobalt has no moment, it is 6.5 eV where HSE06 gives 4.2.", "As the Fermi level rises through the gap, the defect's charge goes from 0 to −1, then −2. (0/−1) lies 2.57 eV above the valence-band top and 2.19 eV below the conduction-band bottom. (−1/−2) lies 4.01 eV above the valence-band top and 0.74 eV below the conduction-band bottom. No positive state was found to be stable in the gap.", "Counting from the valence-band top, the study from r²SCAN+rVV10's energies, in HSE06's gap of 3.3 eV, has (0/−1) at 2.33 eV; (−1/−2) at 3.31 eV. That puts (0/−1) 1.02 eV and (−1/−2) 0.04 eV below HSE06's conduction-band bottom.", "At a charge of 0, its 3 nearest Pt (at first 2.03 Å away) move about 0.05 Å inwards. At a charge of −1, with one unpaired electron and 91% of the atoms' spin on three Pt and three O, its 3 nearest Pt (at first 2.03 Å away) move about 0.05 Å inwards. At a charge of −2, with two unpaired electrons and 63% of the atoms' spin on three Pt, its 3 nearest Pt (at first 2.03 Å away) move about 0.05 Å inwards.", "At a charge of −1, DD-RSH-CAM leaves a force of 1.2 eV/Å, net of any in the perfect cell, on an atom, so that state might gain up to some tenths of an eV by relaxing.", "In the study in r²SCAN, the last electron at a charge of −2 is bound hardly more deeply, if at all, than one that traps itself in the perfect crystal, which gains 0.30 eV with its self-interaction avoided. So it may belong or pass to the host, and that charge may not be stable."]}, "run_times": {"this_property": ["Our DFT code, r²SCAN DFPT permittivity and Born charges with their ground state (5 atoms, 338 k-points, further k-points of its own for the field's response): 12 s on 4 vCPUs (AMD EPYC).", "Our DFT code, RPA@r²SCAN dielectric matrix at one q-point with its ground state (5 atoms, 16 k-points, 601 empty bands, 150 eV screening cutoff): 5 s on 4 vCPUs (Intel Xeon).", "Our DFT code, DD-RSH-CAM single point (5 atoms, 169 k-points): 22 s on 16 vCPUs (Intel Xeon).", "Our DFT code, DD-RSH-CAM's screened stand-in single point with band energies, 2 runs (5 atoms, 169 k-points): 26 s (bands at 1 k-point) and 46 s (bands at 4 k-points) on 16 vCPUs (Intel Xeon).", "Our DFT code, r²SCAN single point, 2 runs (5 atoms): 5 s (169 k-points) and 7 s (722 k-points) on 4 vCPUs (AMD EPYC).", "Our DFT code, r²SCAN single point with band energies, 4 runs (5 atoms): from 5 s (169 k-points, bands at 15 k-points) to 6 s (169 k-points, bands at 42 k-points) on 4 vCPUs (AMD EPYC), summing to 22 s.", "Our DFT code, HSE06 single point with band energies (5 atoms, 169 k-points, bands at 4 k-points): 29 s on 16 vCPUs (AMD EPYC).", "Our DFT code, r²SCAN DFPT Γ-point phonons, permittivity and Born charges with their ground state (5 atoms, 338 k-points, further k-points of its own for the field's response): 12 s on 16 vCPUs (AMD EPYC).", "pydefect, finite-size charge corrections, 14 runs: 2 to 4 s each on 4 vCPUs, summing to 42 s.", "Its runs, timed or not, include those on the perfect crystal, and the semilocal search for the defect's structures."]}}